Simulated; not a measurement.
{"material": "amorphous SiO₂/largely crystalline HfO₂ with an oxide layer of 75% P and 25% Ga", "family": "dipole layers between amorphous silica and largely crystalline hafnia", "design": {"dopant": "P", "codopant": "Ga", "share": 25}, "added_cations_1e14_per_cm2": {"Ga": 1.81, "P": 5.44}, "method": "Learned potentials made this structure. NEP89 quenched the two films, and PET-MAD relaxed them, and then, with every mass set to 25 u, melted the middle of the stack at 5000 K, held it at 3200 K for 4.5 ps, cooled it to 1400 K in 9 ps and then to 100 K, and relaxed it. r²SCAN at 500 eV (PAW, Γ point, dipole correction) then relaxed it for up to 12 steps, towards 0.12 eV/Å. Atoms tagged 0 stayed where the potentials put them, and those tagged 2 moved as one body. The undoped stacks' and crystalline oxides' values were calculated beforehand in the DFT code, with the same PAW files. A threshold shift is the vacuum step of a blank, which is the same stack with a layer of HfO₂, less this stack's. In trials with P alone, no chain of bonds joined the silica to the hafnia in 3 of 16 cells. The shift of such a cell is that of two separate faces with the oxide between them, and not of a bonded gate stack.", "check_against_measurements": "This method missed its check: for six elements, differences between mean shifts were 0.32 V off, where 0.25 was allowed and predicting no change gives 0.44. That supports a large change's direction, and not its size. The other quantities are unchecked. No measured shift was compared for Ga. No measured shift was compared for P.", "limits": "There is no silicon channel, gate metal or fixed charge, and the layer was put at the interface by hand. The potentials have no explicit long-range electrostatics. PET-MAD's energies favour large dipoles more than r²SCAN's do, so it probably exaggerates differences between layers. The slab's free faces can set its gap. The melt's height is fixed by an assumed volume for each oxide, which the added thickness mostly repeats.", "note": "This is one small glass. Its step scatters from glass to glass by 0.6 to 1.2 V, depending on the layer, so only the mean of many is a prediction. A state's shares are as the DFT code divides it among the atoms, and another division would give other shares.", "zero_of_the_shifts": "The blank only adds HfO₂ to HfO₂, which should shift nothing, yet its vacuum step lies 0.26 ± 0.05 V from that of the stack with no layer, for an unknown cause. So the zero of these shifts is unsure by about that much, and those from the blank were mostly more negative than the measured ones.", "threshold_shift_of_all_cells_V": {"mean": -0.287, "standard_error": 0.1, "cells": 124, "mean_from_the_stack_with_no_layer": -0.021}, "r2SCAN": {"vacuum_step_hafnia_less_silica_eV": 0.486, "slab_gap_eV": 3.749, "highest_filled_state_shares": {"O": 0.95, "Si": 0.0, "Hf": 0.05, "P": 0.0, "Ga": 0.0}, "lowest_empty_state_shares": {"O": 0.68, "Si": 0.3, "Hf": 0.0, "P": 0.01, "Ga": 0.01}, "threshold_shift_V": -1.033, "largest_force_left_eV_per_angstrom": 0.094, "dopants": {"Ga": {"effective_coordination_number": 3.92, "oxygen_bond_angstrom": 1.833, "share_of_its_oxygens_on_Si": 0.25, "share_of_its_oxygens_on_Hf": 0.12}, "P": {"effective_coordination_number": 3.94, "oxygen_bond_angstrom": 1.534, "share_of_its_oxygens_on_Si": 0.17, "share_of_its_oxygens_on_Hf": 0.57}}, "Si_O_Si_bridges": 45, "oxygens_on_one_Si": 6, "O_O_bonds": 0}, "structure_from_the_learned_potentials": {"cell_angstrom": [10.5, 10.5, 30.0], "elements": "O O Si Si O O O O O Si O O O Si Si Si O O Si O Si O O Si O Si O Si O O O O O O O Si Si O Si O Si Si Si O O O Si Si O Si O O O O Si O O Si O O O O O O Si O O O O O Si O Hf O O O O Hf Hf Hf O O O O O Hf O Hf O Hf O O O O Hf Hf O O Hf O O O Hf Hf Hf O O O O Hf O O Hf O O Hf Hf O O O O O O O O Hf O Hf O O O O Hf O O O Hf Hf O Hf O O Hf O O P O O O O P O O O O O P Ga O P O P P Ga O O O O O O", "tags": "01011100010100111110101100111011011000000010000101000001101110110101001122121222111121212111222212121112122211222112112212211112111212212221121211111111111111111111111111", "positions_angstrom": [[4.548, 9.423, 6.267], [9.883, 3.48, 9.336], [1.286, 8.733, 8.876], [0.785, 2.73, 9.615], [2.973, 3.71, 12.205], [3.406, 1.604, 10.891], [8.358, 1.677, 8.437], [8.595, 7.397, 7.731], [8.01, 4.345, 7.542], [4.557, 6.728, 10.195], [7.079, 8.586, 5.778], [0.938, 1.717, 11.034], [4.397, 6.359, 8.654], [4.321, 5.8, 7.158], [5.437, 8.946, 11.766], [2.354, 2.195, 12.168], [8.776, 8.547, 9.968], [7.943, 6.056, 12.571], [9.388, 6.058, 11.867], [0.946, 1.65, 8.419], [9.366, 7.283, 9.171], [2.76, 8.645, 8.189], [5.895, 1.44, 9.669], [3.194, 4.374, 10.752], [8.089, 6.135, 5.551], [7.242, 4.876, 6.198], [6.649, 9.698, 10.971], [4.43, 2.16, 9.75], [3.029, 2.954, 16.127], [6.336, 0.711, 5.295], [4.47, 8.299, 10.619], [0.462, 9.931, 12.555], [6.229, 2.314, 7.335], [4.18, 10.397, 14.976], [3.289, 5.966, 10.895], [0.662, 1.818, 6.808], [0.393, 9.435, 6.201], [3.767, 2.085, 8.269], [6.037, 2.273, 5.737], [2.039, 2.406, 6.233], [8.977, 3.139, 8.006], [6.831, 1.205, 8.335], [0.333, 0.114, 11.109], [0.237, 0.528, 5.902], [6.647, 10.227, 7.714], [4.456, 2.57, 5.596], [3.451, 2.866, 6.852], [8.24, 9.576, 11.066], [1.895, 8.942, 5.76], [9.972, 8.757, 13.162], [9.952, 2.892, 6.724], [6.951, 3.549, 5.226], [3.434, 4.455, 7.134], [9.718, 8.455, 5.608], [8.378, 7.651, 6.143], [4.537, 3.763, 10.074], [1.89, 3.866, 9.868], [3.227, 8.516, 6.615], [9.253, 0.346, 10.782], [10.285, 7.284, 12.478], [1.036, 2.794, 13.231], [3.613, 6.975, 6.287], [5.599, 4.991, 13.094], [5.975, 6.166, 10.756], [6.135, 9.835, 6.217], [9.171, 6.066, 10.249], [0.512, 7.299, 9.053], [8.493, 9.122, 12.587], [0.296, 9.447, 7.814], [5.799, 5.492, 6.591], [6.342, 6.19, 12.356], [1.255, 9.694, 10.165], [1.534, 0.026, 23.245], [5.368, 8.78, 22.766], [10.038, 7.95, 19.763], [0.165, 0.03, 24.718], [2.134, 8.447, 15.122], [9.371, 1.775, 24.345], [1.533, 7.026, 23.244], [9.371, 8.774, 24.348], [1.254, 5.261, 18.938], [9.848, 0.653, 19.232], [3.865, 5.164, 20.46], [8.863, 9.217, 17.315], [5.414, 7.029, 24.724], [9.106, 7.428, 18.075], [8.225, 0.025, 24.773], [5.757, 5.281, 20.453], [2.645, 1.776, 22.961], [0.063, 5.206, 20.444], [4.306, 2.112, 19.651], [10.289, 6.681, 16.742], [0.166, 7.029, 24.718], [8.225, 3.526, 24.772], [4.118, 8.774, 24.349], [6.782, 7.026, 23.25], [8.973, 5.544, 19.194], [0.118, 5.282, 22.76], [3.211, 2.186, 18.069], [7.893, 1.776, 22.962], [8.677, 3.113, 16.718], [1.31, 0.142, 21.168], [1.482, 6.744, 15.804], [1.533, 3.526, 23.244], [5.24, 8.672, 20.621], [8.225, 7.025, 24.774], [5.414, 0.028, 24.722], [7.894, 5.277, 22.961], [10.132, 4.624, 12.264], [8.115, 3.648, 18.64], [7.896, 8.775, 22.962], [5.414, 3.528, 24.724], [4.117, 5.275, 24.35], [1.294, 9.668, 18.579], [9.448, 3.325, 20.216], [4.118, 1.775, 24.351], [6.007, 1.79, 20.479], [6.412, 7.111, 21.102], [0.119, 8.78, 22.761], [5.367, 5.281, 22.766], [6.108, 9.016, 18.79], [0.165, 3.527, 24.716], [2.973, 3.527, 24.772], [3.469, 0.381, 17.495], [1.372, 1.747, 18.777], [0.284, 1.93, 20.703], [6.626, 3.578, 21.191], [6.783, 0.025, 23.25], [6.424, 4.533, 18.757], [7.292, 1.903, 19.064], [9.613, 3.52, 14.489], [2.973, 0.026, 24.772], [2.889, 6.322, 19.244], [0.118, 1.781, 22.759], [2.647, 8.776, 22.958], [1.318, 3.555, 21.121], [9.37, 5.276, 24.346], [6.782, 3.526, 23.25], [5.367, 1.781, 22.766], [3.335, 9.165, 16.515], [5.013, 6.864, 18.849], [2.972, 7.026, 24.771], [1.158, 8.761, 20.485], [2.646, 5.276, 22.96], [3.274, 8.368, 20.145], [8.573, 2.619, 15.286], [7.143, 7.045, 17.54], [5.023, 1.899, 13.607], [2.542, 7.432, 17.459], [5.17, 4.169, 15.844], [0.27, 4.061, 13.598], [6.227, 10.395, 21.105], [0.371, 0.615, 16.782], [5.886, 7.733, 12.761], [4.68, 10.132, 12.566], [5.086, 8.18, 16.654], [0.522, 0.453, 18.285], [5.638, 3.566, 14.188], [3.645, 4.482, 17.87], [4.199, 0.617, 13.675], [9.964, 8.814, 14.735], [3.72, 4.328, 16.334], [5.873, 7.77, 17.9], [9.502, 10.108, 15.939], [7.293, 2.964, 14.588], [1.49, 6.793, 21.053], [8.867, 1.142, 15.079], [0.891, 5.202, 14.327], [2.741, 1.028, 13.255], [3.081, 5.484, 15.605]]}, "structure_after_r2SCAN": {"cell_angstrom": [10.5, 10.5, 30.0], "elements": "O O Si Si O O O O O Si O O O Si Si Si O O Si O Si O O Si O Si O Si O O O O O O O Si Si O Si O Si Si Si O O O Si Si O Si O O O O Si O O Si O O O O O O Si O O O O O Si O Hf O O O O Hf Hf Hf O O O O O Hf O Hf O Hf O O O O Hf Hf O O Hf O O O Hf Hf Hf O O O O Hf O O Hf O O Hf Hf O O O O O O O O Hf O Hf O O O O Hf O O O Hf Hf O Hf O O Hf O O P O O O O P O O O O O P Ga O P O P P Ga O O O O O O", "tags": "01011100010100111110101100111011011000000010000101000001101110110101001122121222111121212111222212121112122211222112112212211112111212212221121211111111111111111111111111", "positions_angstrom": [[4.548, 9.423, 6.267], [9.888, 3.46, 9.334], [1.286, 8.733, 8.876], [0.784, 2.703, 9.643], [3.067, 3.657, 12.23], [3.423, 1.559, 10.893], [8.358, 1.677, 8.437], [8.595, 7.397, 7.731], [8.01, 4.345, 7.542], [4.582, 6.683, 10.205], [7.079, 8.586, 5.778], [0.95, 1.666, 11.007], [4.397, 6.359, 8.654], [4.321, 5.8, 7.158], [5.452, 8.874, 11.792], [2.435, 2.148, 12.201], [8.757, 8.485, 9.992], [7.978, 6.056, 12.542], [9.423, 5.99, 11.857], [0.946, 1.65, 8.419], [9.369, 7.245, 9.184], [2.76, 8.645, 8.189], [5.896, 1.416, 9.663], [3.211, 4.339, 10.781], [8.089, 6.135, 5.551], [7.242, 4.876, 6.198], [6.683, 9.649, 11.054], [4.432, 2.134, 9.753], [3.42, 2.546, 16.137], [6.336, 0.711, 5.295], [4.519, 8.254, 10.604], [0.528, 9.872, 12.539], [6.229, 2.314, 7.335], [4.272, 10.266, 14.991], [3.31, 5.93, 10.902], [0.662, 1.818, 6.808], [0.393, 9.435, 6.201], [3.767, 2.085, 8.269], [6.037, 2.273, 5.737], [2.039, 2.406, 6.233], [8.977, 3.139, 8.006], [6.831, 1.205, 8.335], [0.348, 0.082, 11.118], [0.237, 0.528, 5.902], [6.647, 10.227, 7.714], [4.456, 2.57, 5.596], [3.451, 2.866, 6.852], [8.271, 9.508, 11.126], [1.895, 8.942, 5.76], [10.08, 8.661, 13.151], [9.952, 2.892, 6.724], [6.951, 3.549, 5.226], [3.434, 4.455, 7.134], [9.718, 8.455, 5.608], [8.378, 7.651, 6.143], [4.539, 3.735, 10.062], [1.884, 3.84, 9.92], [3.227, 8.516, 6.615], [9.265, 0.285, 10.802], [10.361, 7.208, 12.403], [1.083, 2.714, 13.159], [3.613, 6.975, 6.287], [5.707, 4.864, 13.089], [5.988, 6.094, 10.759], [6.135, 9.835, 6.217], [9.209, 5.995, 10.23], [0.512, 7.299, 9.053], [8.579, 9.035, 12.625], [0.296, 9.447, 7.814], [5.799, 5.492, 6.591], [6.372, 6.112, 12.364], [1.275, 9.689, 10.152], [1.782, -0.331, 23.261], [5.616, 8.423, 22.782], [10.3, 7.681, 19.71], [0.413, -0.327, 24.734], [2.398, 8.162, 15.142], [9.618, 1.419, 24.361], [1.781, 6.669, 23.26], [9.618, 8.417, 24.364], [1.544, 4.915, 18.922], [10.117, 0.318, 19.237], [4.103, 4.842, 20.472], [9.093, 8.938, 17.291], [5.662, 6.672, 24.74], [9.364, 7.133, 18.048], [8.473, -0.331, 24.789], [5.995, 4.936, 20.513], [2.893, 1.419, 22.977], [0.347, 4.847, 20.426], [4.576, 1.787, 19.717], [10.562, 6.426, 16.701], [0.414, 6.672, 24.734], [8.473, 3.17, 24.788], [4.366, 8.418, 24.365], [7.03, 6.669, 23.266], [9.284, 5.226, 19.14], [0.366, 4.925, 22.776], [3.501, 1.864, 18.132], [8.141, 1.419, 22.978], [8.612, 2.912, 16.646], [1.555, -0.202, 21.177], [1.775, 6.452, 15.817], [1.781, 3.169, 23.26], [5.511, 8.332, 20.644], [8.473, 6.668, 24.79], [5.662, -0.329, 24.738], [8.142, 4.92, 22.977], [10.084, 4.525, 12.316], [8.338, 3.349, 18.652], [8.144, 8.418, 22.978], [5.662, 3.171, 24.74], [4.365, 4.919, 24.366], [1.571, 9.359, 18.528], [9.704, 2.999, 20.204], [4.366, 1.418, 24.367], [6.286, 1.434, 20.506], [6.675, 6.766, 21.11], [0.367, 8.424, 22.777], [5.615, 4.924, 22.782], [6.39, 8.69, 18.818], [0.413, 3.17, 24.732], [3.221, 3.17, 24.788], [3.783, 0.059, 17.583], [1.647, 1.424, 18.795], [0.515, 1.587, 20.725], [6.885, 3.228, 21.206], [7.031, -0.332, 23.266], [6.68, 4.254, 18.803], [7.535, 1.589, 19.063], [9.899, 3.457, 14.683], [3.221, -0.331, 24.788], [3.156, 6.01, 19.263], [0.366, 1.424, 22.775], [2.895, 8.42, 22.974], [1.571, 3.191, 21.124], [9.618, 4.919, 24.362], [7.03, 3.17, 23.266], [5.615, 1.424, 22.782], [3.576, 8.883, 16.56], [5.265, 6.556, 18.835], [3.22, 6.669, 24.787], [1.417, 8.44, 20.474], [2.893, 4.92, 22.976], [3.533, 8.045, 20.15], [8.749, 2.467, 15.213], [7.393, 6.744, 17.518], [5.189, 1.747, 13.604], [2.833, 7.121, 17.459], [5.467, 3.925, 15.833], [0.367, 3.995, 13.588], [6.514, 10.035, 21.12], [0.6, 0.375, 16.795], [5.878, 7.642, 12.772], [4.649, 10.033, 12.563], [5.348, 7.928, 16.667], [0.79, 0.15, 18.289], [5.888, 3.407, 14.146], [3.946, 4.121, 17.874], [4.284, 0.524, 13.716], [10.156, 8.681, 14.713], [4.012, 3.96, 16.346], [6.133, 7.47, 17.906], [9.697, 9.927, 15.964], [7.612, 2.818, 14.278], [1.727, 6.457, 21.036], [9.112, 1.003, 15.049], [1.103, 5.144, 14.171], [2.844, 1.02, 13.314], [3.257, 5.047, 15.618]]}, "run_times": ["melt and quench of 2 cells with the learned potential PET-MAD, 64 runs (170 atoms): 2,056 to 5,456 s each on 4 vCPUs (AMD EPYC, Intel Xeon).", "r²SCAN relaxation, 127 runs (170 atoms): 117 to 1,226 s each on 16 vCPUs (AMD EPYC, Intel Xeon).", "HSE06 single point, 4 runs (170 atoms): 515 to 1,251 s each on 16 vCPUs (AMD EPYC, Intel Xeon)."]}